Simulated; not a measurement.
{"formula": "Mg2Pd3Sb2", "space_group": "R3m", "property": "electric field gradients and quadrupole couplings", "method": {"name": "r²SCAN", "program": "our DFT code", "known_error": "In our tests on 74 crystals, 83 quadrupole couplings of various elements lay typically 10% from the measured ones, and within 25% four times in five, though small ones can be far off."}, "notes": ["The gradients are for atoms at rest. Vzz is the tensor's principal value of largest size. A coupling is the size of eQVzz/h, for the isotope's tabulated quadrupole moment Q (Stone, IAEA, INDC(NDS)-0833, 2021). A site's number counts its element's sites in the structure's order.", "Spin–orbit coupling is left out, which can move the gradients at and beside Sb. In our tests it moved some heavy elements' by next to nothing, and Bi's in Bi₂Se₃ by over half."], "caution": "Some of these results are doubtful; see the notes after them.", "values": {"sites": {"Mg1": {"Vzz_1e21_V_per_m2": -1.17, "asymmetry": 0.0, "isotope": "25Mg", "quadrupole_coupling_size_MHz": 5.65, "highest_NQR_line_MHz": 1.69}, "Mg2": {"Vzz_1e21_V_per_m2": 1.2, "asymmetry": 0.0, "isotope": "25Mg", "quadrupole_coupling_size_MHz": 5.78, "highest_NQR_line_MHz": 1.73}, "Pd1": {"Vzz_1e21_V_per_m2": 0.97, "asymmetry": 0.0, "isotope": "105Pd", "quadrupole_coupling_size_MHz": 15.4, "highest_NQR_line_MHz": 4.62}, "Pd2": {"Vzz_1e21_V_per_m2": -1.24, "asymmetry": 0.0, "isotope": "105Pd", "quadrupole_coupling_size_MHz": 19.7, "highest_NQR_line_MHz": 5.91}, "Pd3": {"Vzz_1e21_V_per_m2": 0.41, "asymmetry": 0.0, "isotope": "105Pd", "quadrupole_coupling_size_MHz": 6.5, "highest_NQR_line_MHz": 1.95}, "Sb1": {"Vzz_1e21_V_per_m2": -3.28, "asymmetry": 0.0, "Vzz_axis": "along c (towards a neighbouring Pd)", "isotope": "121Sb", "quadrupole_coupling_size_MHz": 43.1, "highest_NQR_line_MHz": 12.9}, "Sb2": {"Vzz_1e21_V_per_m2": 2.63, "asymmetry": 0.0, "Vzz_axis": "along c (towards a neighbouring Pd)", "isotope": "121Sb", "quadrupole_coupling_size_MHz": 34.6, "highest_NQR_line_MHz": 10.4}}}, "structure": {"cell": {"a": 4.542, "c": 22.038}, "sites": [["Mg", "3a", 0, 0, 0], ["Mg", "3a", 0, 0, 0.4896], ["Pd", "3a", 0, 0, 0.1221], ["Pd", "3a", 0, 0, 0.6198], ["Pd", "3a", 0, 0, 0.8716], ["Sb", "3a", 0, 0, 0.2485], ["Sb", "3a", 0, 0, 0.7434]], "relaxed_in": "r²SCAN", "starting_structure": "a calculated one from the Open Quantum Materials Database"}, "ground_state": {"method": "r²SCAN", "program": "our DFT code", "energy_above_hull_meV_per_atom": 27, "magnetic_order": "none"}, "notes_on_the_results": {"notes": ["At Sb2, a coarser mesh of k-points changes the gradient by 7%.", "By Löwdin's projections, Sb1's p orbital along the axis of Vzz holds 1.32 electrons, and the two across it 1.27 each on average; Sb2's p orbital along the axis of Vzz holds 1.31 electrons, and the two across it 1.37 each on average. These counts move charge from anions to cations, so they compare only between sites with like neighbours, and to about 0.03 electron. In our tests an imbalance of under 0.2 electron followed the gradient poorly.", "The gradient at Pd1, Pd2 and Pd3 is what is left of large parts that cancel. In our repeats of gradients over 0.3 × 10²¹ V/m² that passed our other checks, our DFT code's and VASP's sizes differed by over a quarter at 3 of 36 sites of Pd and 12 of 55 of Pt.", "At Mg1, Mg2, Pd1, Pd2 and Pd3, a coarser mesh of k-points may change the gradient by up to a quarter, or by 0.04 × 10²¹ V/m² where it is small."]}, "run_times": {"this_property": ["Our DFT code, r²SCAN single point with electric field gradients (7 atoms, 2,916 k-points): 16 s on 16 vCPUs (AMD EPYC).", "Our DFT code, r²SCAN single point with electric field gradients (7 atoms, 1,372 k-points): 28 s on 4 vCPUs (AMD EPYC).", "Our DFT code, r²SCAN single point (7 atoms, 864 k-points): 25 s on 4 vCPUs (AMD EPYC).", "Together these used 7.8 vCPU-minutes."]}}